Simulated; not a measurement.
{"what": "the Al 2p and O 1s XPS lines at a defect", "defect": "a vacancy of O", "place": "3.2 Å into the amorphous Al₂O₃ from interface 2, the N face, (000-1), of Al₀.₂₅Ga₀.₇₅N under Al₂O₃", "stack": "Al₂O₃ on Al₀.₂₅Ga₀.₇₅N(0001)", "series": ["XPS lines: the O vacancy in a stack of Al₂O₃ on Al₀.₂₅Ga₀.₇₅N(0001), by its depth at interface 2, the N face, (000-1), of Al₀.₂₅Ga₀.₇₅N under Al₂O₃"], "model": "The clean cell has 285 atoms and is 11.5 × 11.5 Å in the plane. It repeats 13 Å of Al₀.₂₅Ga₀.₇₅N and 11 Å of amorphous Al₂O₃, with no vacuum. The cell is a periodic stack of 13 Å of Al₀.₂₅Ga₀.₇₅N(0001), at GaN's r²SCAN lattice in the plane, and 11 Å of amorphous Al₂O₃, of about 3.2 g/cm³. The alloy's Al atoms lie at random, while its band edges are those of an ordered crystal. The channel's two faces have 12 N–Al, 10 Ga–O, 4 Al–O, 3 N–H and 1 Ga–H bonds. The film has just enough oxygen to close every shell. The learned potentials NEP89 and PET-MAD melted the film and cooled it over about 110 ps, with restraints that kept the faces' chosen bonds, the layers and a small dipole, and hindered its crystallising. It was chosen from several such quenches for a clean gap and a weak field in the channel, in r²SCAN, as Al₂O₃ on GaN(0001), whose elements were then changed. r²SCAN made and undid 24 defects in it, to let it settle, and relaxed its atoms and its period. A real interface has many local structures, and this is only one model. The disorder of so small a cell leaves a built-in field of about 0.6 V/nm in the film, in HSE06, which shifts its levels with depth. The Al₂O₃ has partly ordered, following the crystal, with its O in five planes, so it is no true glass, though its band edges are taken as the glass's.", "method": "XPS binding energies by ΔSCF in VASP 6.6.1, with plane waves to 420 eV and PAW potentials, in the screened hybrid HSE06, the meta-GGA r²SCAN and the GGA PBEsol, each self-consistent. A binding energy is the total energy with one core electron taken from one atom, less the ground state's, with the atoms held. The valence electrons relax about the hole. The hole is spherical and has no spin, and the other core electrons are frozen, so there are no multiplets, spin–orbit splittings, satellites or widths. The structures were relaxed beforehand in our DFT code's HSE06. The runs have the one k-point (¼, ¼, ¼). The electron leaves the cell, and the hole's periodic images are removed by this study's own solution of Komsa and Pasquarello's model, with the layers' calculated optical permittivities. That leaves a lone hole at its nearest interface, with the thick layer on each side going on for ever, and with any layer of under 8.5 Å between them as it is. No layer has free carriers. The defect has the lowest form that a search found near its site, from starts that were built by rule or proposed by learned potentials. It's named as it was built, and its bonds show what it became. Only a few of the added and near atoms have a hole. Most near ones were picked for a bond to an added atom or for the largest change of their potential in our DFT code, so they aren't typical. Each charge has the spin that a search for lower electronic states found in our DFT code, and keeps it with the hole. Of the charges that stayed at the defect, those given are up to three that HSE06 has lowest as the Fermi level crosses the gap of Al₀.₂₅Ga₀.₇₅N, with the one at its top, and the neutral one of a bare O vacancy. None under −4 was tried, and those over +4 only for some impurities and added protons. The defect's own images are removed by that model too, with static permittivities, and its cell is lined up with the clean stack at the far atoms. The PAW files are Al_GW, Ga_d, H, N and O. VASP's warning from BRMIX comes once, as a charged cell's run starts from neutral atoms' densities, and is harmless there. Where mixing didn't settle, a run went on by direct minimisation, and any error from FEXCP is that first try's.", "known_errors": "Against measurements, this study's HSE06 values (r²SCAN's at metals) were off on average by 0.32 eV (28.4%) in 55 shifts of atoms at interfaces or defects (with the right sign in 50 of the 51 of 0.3 eV or more), 0.33 eV (12.1%) in 16 shifts between layers (with the right sign in 16 of the 16 of 0.3 eV or more) and 0.42 eV (42% of a typical shift of 1 eV) in 38 lines counted from another element's or from a metal's Fermi level. Our marks are 25% with nine right signs in ten for each of the first two groups, and 0.5 eV for the third. By those, the first misses. Without GeO₂'s values, whose miss led us to change Ge's PAW file, the first group was 0.29 eV (26.6%) off, and the first misses. 49 more measured values have no calculated one. A measured peak's assignment to a bonding is itself often inferred, and some were measured on another shell, as Ga's and Ge's 3d. Of the shifts in the first two groups, O's 12 were 0.50 eV (32.1%) off. As a test of the frozen core, HSE06's shifts between gas molecules were set against all-electron ΔSCF in PySCF: Al 2p was, on average over 2 shifts, 0.15 eV (12%) off; O 1s was, on average over 15 shifts, 0.02 eV (1%) off. In r²SCAN, a cell of twice the area moved six shifts in three clean stacks by up to 0.04 eV (4% of a shift of 1 eV), and a 4 × 4 mesh of k-points by up to 0.01. A shift between two layers includes this model's interface dipole. Its error can only be judged from the band offsets, which have the functional's own error too. In our DFT code's HSE06 its barrier for holes from Al₀.₂₅Ga₀.₇₅N into amorphous Al₂O₃, at its (0001) face, is 0.77 eV (77%) under the median of 2 laboratories' measurements. Over this study's defects the size checks average 0.02, 0.03 and 0.07 eV at charges 0, ±1 and ±2 (about 9, 3 and 6% of the initial-state changes), though far-reaching forms have none. At ±3 and ±4, where few have one, the correction for the defect's images averages 0.4 eV (25%). No higher charge has one, so those are the least sure. ", "notes": ["With the defect in charge +2, O185 lies 2.0 Å from its own site in the clean stack; 9 bonds beyond the defect's own atoms have formed or broken, so the changes include a rearrangement of the stack.", "An unpaired electron splits the lines of the atoms that it lies on, and the values are of the mean."], "conventions": "A shift is positive where the binding energy is higher, and counts from a layer's mean line in the clean stack: Al 2p from that of the Al₀.₂₅Ga₀.₇₅N and O 1s from that of the amorphous Al₂O₃. A mean line is that of the layer's regular inner atoms, with their mean initial state and the mean screening of up to three of them. A shift's initial-state part is that of the core's Kohn–Sham level in the ground state, and its final-state part is the rest, which comes from how the hole is screened. Each binding energy is calculated as a difference from the same line in a gas, and put on an absolute scale by the measured Al 2p at 79.33 eV in Al(C₅H₇O₂)₃ (as given in Schaaf, Lawrence Berkeley Laboratory preprint LBL-4176, 1975, on an old scale that is probably about 0.2 eV low) and O 1s at 539.9 eV in H₂O (as given in Huang, J. Chem. Theory Comput., 20, 7990, 2024). A shift uses no measured value. The valence edge of Al₀.₂₅Ga₀.₇₅N is its bulk's, at the layer's middle in the clean stack, in each functional's own bands, and a crystal's includes spin–orbit coupling. Its distance from this cell's last filled level is our DFT code's, with r²SCAN's for PBEsol. A measurement from the Fermi level is higher by that level's height over the edge. An IAO charge is an atom's charge in our DFT code's intrinsic atomic orbitals, in HSE06, without the hole. Atoms keep their numbers in the clean stack. A depth counts from the plane that divides two layers, which an interface's own atoms can lie on either side of. Interface 1 is the Ga face, (0001), of Al₀.₂₅Ga₀.₇₅N under Al₂O₃. Interface 2 is the N face, (000-1), of Al₀.₂₅Ga₀.₇₅N under Al₂O₃. Added atoms follow the last. A change is an atom's binding energy with the defect, less its own in the clean stack. Places in Å count from the defect's centre, with z across the layers. In the model of the images the defect is three Gaussian charges of either sign, at that centre and 4 Å above and below it, which add up to its own and are fitted to the far atoms' levels. A size check is what a cell of twice the area, relaxed again, would add to a line's initial-state part, going by the potential at that atom in our DFT code's HSE06. The values don't include it.", "mean_lines_of_the_clean_stack": [{"line": "Al 2p", "layer": "Al₀.₂₅Ga₀.₇₅N", "inner_atoms": 11, "of_which_a_hole_counts_in_the_mean": 1, "shift_eV": "the zero", "Al 2p binding energy from the valence edge of Al₀.₂₅Ga₀.₇₅N, eV": {"HSE06": 71.44, "r²SCAN": 71.99, "PBEsol": 72.3}, "standard_deviation_of_their_initial_state_shifts_in_PBEsol_eV": 0.08, "slope_of_the_layer's_initial_state_shifts_along_z_in_PBEsol_eV_per_nm": -0.04, "part of the line that is screening by the other layers, in the continuum model, eV": 0.04}, {"line": "Al 2p", "layer": "amorphous Al₂O₃", "inner_atoms": 27, "of_which_a_hole_counts_in_the_mean": 3, "shift_eV": {"HSE06": 1.28, "r²SCAN": 1.3, "PBEsol": 1.19}, "Al 2p binding energy from the valence edge of Al₀.₂₅Ga₀.₇₅N, eV": {"HSE06": 72.72, "r²SCAN": 73.29, "PBEsol": 73.49}, "standard_deviation_of_their_initial_state_shifts_in_PBEsol_eV": 0.39, "slope_of_the_layer's_initial_state_shifts_along_z_in_PBEsol_eV_per_nm": 0.51, "part of the line that is screening by the other layers, in the continuum model, eV": -0.08}, {"line": "O 1s", "layer": "amorphous Al₂O₃", "inner_atoms": 40, "of_which_a_hole_counts_in_the_mean": 3, "shift_eV": "the zero", "O 1s binding energy from the valence edge of Al₀.₂₅Ga₀.₇₅N, eV": {"HSE06": 528.96, "r²SCAN": 529.58, "PBEsol": 529.88}, "standard_deviation_of_their_initial_state_shifts_in_PBEsol_eV": 0.44, "slope_of_the_layer's_initial_state_shifts_along_z_in_PBEsol_eV_per_nm": 0.51, "part of the line that is screening by the other layers, in the continuum model, eV": -0.09}], "the_same_atoms_in_the_clean_stack": [{"atom": "Al173", "place": "3.9 Å into the amorphous Al₂O₃ from interface 2", "bonds_angstrom": {"O201": 1.768, "O172": 1.831, "O221": 1.837, "O265": 1.937, "O263": 2.134}, "iao_charge": 1.31, "Al 2p shift, eV": {"HSE06": 1.51, "r²SCAN": 1.52, "PBEsol": 1.4}, "parts_of_PBEsol's_shift_eV": {"initial_state": 0.73, "final_state": 0.67}}, {"atom": "O185", "place": "5.0 Å into the amorphous Al₂O₃ from interface 1", "bonds_angstrom": {"Al204": 1.781, "Al262": 1.801, "Al255": 1.998}, "bond_angles_degrees": [93, 105, 119], "iao_charge": -0.91, "O 1s shift, eV": {"HSE06": -0.31, "r²SCAN": -0.32, "PBEsol": -0.32}, "parts_of_PBEsol's_shift_eV": {"initial_state": -0.33, "final_state": 0.01}}, {"atom": "O201", "place": "5.2 Å into the amorphous Al₂O₃ from interface 1", "bonds_angstrom": {"Al173": 1.768, "Al283": 1.769, "Al231": 1.839}, "bond_angles_degrees": [114, 120, 121], "iao_charge": -0.9, "O 1s shift, eV": {"HSE06": 0.19, "r²SCAN": 0.17, "PBEsol": 0.17}, "parts_of_PBEsol's_shift_eV": {"initial_state": -0.04, "final_state": 0.21}}, {"atom": "O243", "place": "1.3 Å into the amorphous Al₂O₃ from interface 2", "bonds_angstrom": {"Al223": 1.815, "Al188": 1.845, "Al202": 1.933}, "bond_angles_degrees": [111, 117, 131], "iao_charge": -0.87, "O 1s shift, eV": {"HSE06": 0.29, "r²SCAN": 0.27, "PBEsol": 0.27}, "parts_of_PBEsol's_shift_eV": {"initial_state": 0.54, "final_state": -0.27}}], "with_the_defect": [{"charge": "+2", "net_spin_moment_mu_B": 0, "Fermi levels at which our DFT code's HSE06 has it lowest of the charges that stayed at the defect, in eV over the valence edge of Al₀.₂₅Ga₀.₇₅N where that layer comes nearest, in a gap of 3.71 eV": [0.0, 2.81], "place": "3.2 Å into the amorphous Al₂O₃ from interface 2", "new_bonds_angstrom": {"O185–Al203": 2.01, "O185–Al257": 1.77, "Al204–O267": 1.88, "Al214–O238": 2.29, "O217–Al262": 1.86}, "broken_bonds_angstrom": {"Al182–O239": 2.34, "O185–Al204": 3.67, "O185–Al262": 3.33, "O256–Al271": 2.87, "O267–Al275": 2.61}, "atoms_with_a_hole": [{"atom": "Al173", "which": "2.5 Å from the defect's centre", "place": "4.2 Å into the amorphous Al₂O₃ from interface 2", "bonds_angstrom": {"O201": 1.732, "O263": 1.761, "O172": 1.778, "O221": 1.798}, "iao_charge": 1.35, "Al 2p shift, eV": {"HSE06": 2.16, "r²SCAN": 2.15, "PBEsol": 2.04}, "parts_of_PBEsol's_shift_eV": {"initial_state": 1.31, "final_state": 0.73}, "change_eV": {"HSE06": 0.65, "r²SCAN": 0.63, "PBEsol": 0.64}, "parts_of_PBEsol's_change_eV": {"initial_state": 0.58, "final_state": 0.06}, "size_check_eV": -0.05}, {"atom": "O185", "which": "4.5 Å from the defect's centre", "place": "5.1 Å into the amorphous Al₂O₃ from interface 2", "bonds_angstrom": {"Al257": 1.774, "Al255": 1.846, "Al203": 2.011}, "bond_angles_degrees": [87, 111, 144], "iao_charge": -0.9, "O 1s shift, eV": {"HSE06": -0.18, "r²SCAN": -0.19, "PBEsol": -0.16}, "parts_of_PBEsol's_shift_eV": {"initial_state": -0.06, "final_state": -0.1}, "change_eV": {"HSE06": 0.14, "r²SCAN": 0.13, "PBEsol": 0.15}, "parts_of_PBEsol's_change_eV": {"initial_state": 0.27, "final_state": -0.12}, "size_check_eV": -0.05}, {"atom": "O201", "which": "2.7 Å from the defect's centre", "place": "5.2 Å into the amorphous Al₂O₃ from interface 1", "bonds_angstrom": {"Al173": 1.732, "Al283": 1.791, "Al231": 1.892}, "bond_angles_degrees": [116, 120, 123], "iao_charge": -0.89, "O 1s shift, eV": {"HSE06": 1.67, "r²SCAN": 1.64, "PBEsol": 1.56}, "parts_of_PBEsol's_shift_eV": {"initial_state": 1.39, "final_state": 0.17}, "change_eV": {"HSE06": 1.48, "r²SCAN": 1.47, "PBEsol": 1.39}, "parts_of_PBEsol's_change_eV": {"initial_state": 1.43, "final_state": -0.04}, "size_check_eV": -0.17}, {"atom": "O243", "which": "2.4 Å from the defect's centre", "place": "1.3 Å into the amorphous Al₂O₃ from interface 2", "bonds_angstrom": {"Al223": 1.861, "Al202": 1.869, "Al188": 1.907}, "bond_angles_degrees": [115, 117, 121], "iao_charge": -0.87, "O 1s shift, eV": {"HSE06": 1.14, "r²SCAN": 1.11, "PBEsol": 1.05}, "parts_of_PBEsol's_shift_eV": {"initial_state": 1.37, "final_state": -0.32}, "change_eV": {"HSE06": 0.85, "r²SCAN": 0.84, "PBEsol": 0.78}, "parts_of_PBEsol's_change_eV": {"initial_state": 0.83, "final_state": -0.05}, "size_check_eV": 0.06}], "near_atoms_angstrom": {"O243": [-1.18, -0.89, 1.88], "Al202": [0.55, -0.35, 2.36], "Al173": [-1.95, -1.14, -1.06], "O198": [0.95, 1.41, 2.0], "O172": [-2.6, 0.35, -0.34], "O201": [-0.85, -0.9, -2.38], "Al257": [1.51, 2.05, -0.97], "O235": [-0.07, 2.74, -0.36], "Al224": [-1.86, 2.08, -0.33], "O219": [1.92, -1.19, 1.78], "O191": [1.03, 1.17, -2.44], "O221": [-1.48, -2.59, -0.1], "O245": [-1.72, 1.9, 1.55], "Al283": [-0.57, 0.75, -3.01], "Al223": [-2.49, 0.41, 2.15], "O250": [2.82, 1.88, 0.18], "O169": [-1.68, 1.98, -2.26], "O185": [2.49, 3.21, -1.9]}, "PBEsol's initial-state changes of the near atoms' lines, with no hole, eV": {"O243 1s": 0.83, "Al202 2p": 0.15, "Al173 2p": 0.58, "O198 1s": 0.38, "O172 1s": 1.08, "O201 1s": 1.43, "Al257 2p": 0.22, "O235 1s": 0.86, "Al224 2p": 0.89, "O219 1s": 0.69, "O191 1s": 0.69, "O221 1s": 0.85, "O245 1s": 0.7, "Al283 2p": 0.81, "Al223 2p": 0.92, "O250 1s": 0.07, "O169 1s": 1.02}}, {"charge": "+1", "net_spin_moment_mu_B": 1, "hirshfeld_spins_in_dft's_HSE06": {"Al257": 0.42}, "Fermi levels at which our DFT code's HSE06 has it lowest of the charges that stayed at the defect, in eV over the valence edge of Al₀.₂₅Ga₀.₇₅N where that layer comes nearest, in a gap of 3.71 eV": [2.82, 3.42], "place": "3.2 Å into the amorphous Al₂O₃ from interface 2", "atoms_with_a_hole": [{"atom": "Al173", "which": "2.5 Å from the defect's centre", "place": "4.2 Å into the amorphous Al₂O₃ from interface 2", "bonds_angstrom": {"O201": 1.712, "O263": 1.778, "O172": 1.782, "O221": 1.808}, "iao_charge": 1.32, "Al 2p shift, eV": {"HSE06": 1.7, "r²SCAN": 1.68, "PBEsol": 1.55}, "parts_of_PBEsol's_shift_eV": {"initial_state": 1.03, "final_state": 0.52}, "change_eV": {"HSE06": 0.19, "r²SCAN": 0.16, "PBEsol": 0.15}, "parts_of_PBEsol's_change_eV": {"initial_state": 0.3, "final_state": -0.15}, "size_check_eV": 0.02}, {"atom": "O185", "which": "6.4 Å from the defect's centre", "place": "5.0 Å into the amorphous Al₂O₃ from interface 1", "bonds_angstrom": {"Al204": 1.782, "Al262": 1.796, "Al255": 2.0}, "bond_angles_degrees": [93, 105, 118], "iao_charge": -0.9, "O 1s shift, eV": {"HSE06": -0.08, "r²SCAN": -0.09, "PBEsol": -0.09}, "parts_of_PBEsol's_shift_eV": {"initial_state": -0.1, "final_state": 0.01}, "change_eV": {"HSE06": 0.24, "r²SCAN": 0.23, "PBEsol": 0.22}, "parts_of_PBEsol's_change_eV": {"initial_state": 0.23, "final_state": -0.01}, "size_check_eV": 0.02}, {"atom": "O201", "which": "2.7 Å from the defect's centre", "place": "5.2 Å into the amorphous Al₂O₃ from interface 1", "bonds_angstrom": {"Al173": 1.712, "Al283": 1.781, "Al231": 1.871}, "bond_angles_degrees": [117, 119, 123], "iao_charge": -0.89, "O 1s shift, eV": {"HSE06": 0.89, "r²SCAN": 0.87, "PBEsol": 0.82}, "parts_of_PBEsol's_shift_eV": {"initial_state": 0.76, "final_state": 0.06}, "change_eV": {"HSE06": 0.7, "r²SCAN": 0.7, "PBEsol": 0.65}, "parts_of_PBEsol's_change_eV": {"initial_state": 0.8, "final_state": -0.15}, "size_check_eV": 0.02}, {"atom": "O243", "which": "2.4 Å from the defect's centre", "place": "1.3 Å into the amorphous Al₂O₃ from interface 2", "bonds_angstrom": {"Al223": 1.852, "Al202": 1.875, "Al188": 1.895}, "bond_angles_degrees": [114, 118, 122], "iao_charge": -0.87, "O 1s shift, eV": {"HSE06": 0.87, "r²SCAN": 0.85, "PBEsol": 0.79}, "parts_of_PBEsol's_shift_eV": {"initial_state": 1.2, "final_state": -0.41}, "change_eV": {"HSE06": 0.59, "r²SCAN": 0.58, "PBEsol": 0.52}, "parts_of_PBEsol's_change_eV": {"initial_state": 0.66, "final_state": -0.14}, "size_check_eV": 0.02}], "near_atoms_angstrom": {"Al257": [1.19, 1.42, -0.51], "Al202": [0.53, -0.37, 2.26], "O243": [-1.21, -0.93, 1.88], "Al173": [-1.94, -1.15, -1.01], "O198": [0.99, 1.42, 1.91], "O201": [-0.94, -0.92, -2.39], "O172": [-2.69, 0.33, -0.37], "O235": [-0.11, 2.73, -0.22], "Al224": [-1.86, 2.02, -0.33], "O219": [1.93, -1.2, 1.74], "O191": [1.17, 1.28, -2.33], "O245": [-1.73, 1.82, 1.58], "O221": [-1.49, -2.65, -0.1], "Al283": [-0.4, 0.68, -2.94], "O169": [-1.51, 1.92, -2.24], "Al223": [-2.5, 0.36, 2.2], "O284": [1.35, -1.86, -2.52], "O185": [3.2, 4.98, -2.56]}, "PBEsol's initial-state changes of the near atoms' lines, with no hole, eV": {"Al257 2p": 0.57, "Al202 2p": 0.26, "O243 1s": 0.66, "Al173 2p": 0.3, "O198 1s": 0.7, "O201 1s": 0.8, "O172 1s": 0.82, "O235 1s": 0.51, "Al224 2p": 0.53, "O219 1s": 0.61, "O191 1s": 0.55, "O245 1s": 0.42, "O221 1s": 0.62, "Al283 2p": 0.53, "O169 1s": 0.45, "Al223 2p": 0.55, "O284 1s": 0.37}}, {"charge": "0", "net_spin_moment_mu_B": 0, "Fermi levels at which our DFT code's HSE06 has it lowest of the charges that stayed at the defect, in eV over the valence edge of Al₀.₂₅Ga₀.₇₅N where that layer comes nearest, in a gap of 3.71 eV": [3.43, 3.71], "place": "3.2 Å into the amorphous Al₂O₃ from interface 2", "atoms_with_a_hole": [{"atom": "Al173", "which": "2.3 Å from the defect's centre", "place": "4.1 Å into the amorphous Al₂O₃ from interface 2", "bonds_angstrom": {"O201": 1.737, "O172": 1.801, "O221": 1.83, "O263": 1.858}, "iao_charge": 1.24, "Al 2p shift, eV": {"HSE06": 1.05, "r²SCAN": 1.01, "PBEsol": 0.96}, "parts_of_PBEsol's_shift_eV": {"initial_state": 0.75, "final_state": 0.21}, "change_eV": {"HSE06": -0.46, "r²SCAN": -0.51, "PBEsol": -0.44}, "parts_of_PBEsol's_change_eV": {"initial_state": 0.02, "final_state": -0.46}, "size_check_eV": 0.01}, {"atom": "O185", "which": "6.4 Å from the defect's centre", "place": "5.0 Å into the amorphous Al₂O₃ from interface 1", "bonds_angstrom": {"Al204": 1.781, "Al262": 1.798, "Al255": 2.0}, "bond_angles_degrees": [93, 105, 119], "iao_charge": -0.9, "O 1s shift, eV": {"HSE06": -0.33, "r²SCAN": -0.34, "PBEsol": -0.33}, "parts_of_PBEsol's_shift_eV": {"initial_state": -0.33, "final_state": 0.0}, "change_eV": {"HSE06": -0.01, "r²SCAN": -0.01, "PBEsol": -0.01}, "parts_of_PBEsol's_change_eV": {"initial_state": 0.0, "final_state": -0.01}, "size_check_eV": -0.01}, {"atom": "O201", "which": "2.8 Å from the defect's centre", "place": "5.1 Å into the amorphous Al₂O₃ from interface 1", "bonds_angstrom": {"Al173": 1.737, "Al283": 1.786, "Al231": 1.837}, "bond_angles_degrees": [116, 120, 120], "iao_charge": -0.9, "O 1s shift, eV": {"HSE06": 0.12, "r²SCAN": 0.11, "PBEsol": 0.13}, "parts_of_PBEsol's_shift_eV": {"initial_state": 0.2, "final_state": -0.07}, "change_eV": {"HSE06": -0.06, "r²SCAN": -0.06, "PBEsol": -0.04}, "parts_of_PBEsol's_change_eV": {"initial_state": 0.25, "final_state": -0.29}, "size_check_eV": 0.0}, {"atom": "O243", "which": "2.5 Å from the defect's centre", "place": "1.3 Å into the amorphous Al₂O₃ from interface 2", "bonds_angstrom": {"Al223": 1.834, "Al188": 1.866, "Al202": 1.904}, "bond_angles_degrees": [113, 118, 126], "iao_charge": -0.88, "O 1s shift, eV": {"HSE06": 0.25, "r²SCAN": 0.23, "PBEsol": 0.22}, "parts_of_PBEsol's_shift_eV": {"initial_state": 0.7, "final_state": -0.48}, "change_eV": {"HSE06": -0.04, "r²SCAN": -0.04, "PBEsol": -0.04}, "parts_of_PBEsol's_change_eV": {"initial_state": 0.16, "final_state": -0.2}, "size_check_eV": 0.01}], "near_atoms_angstrom": {"Al257": [1.25, -0.5], "Al202": [0.51, -0.34, 2.13], "Al173": [-1.8, -1.08, -0.93], "O243": [-1.28, -0.96, 1.89], "O198": [1.0, 1.46, 1.98], "Al224": [-1.81, 1.98, -0.31], "O235": [-0.13, 2.75, -0.19], "O172": [-2.72, 0.35, -0.34], "O201": [-0.99, -0.97, -2.46], "O219": [1.93, -1.23, 1.76], "O191": [1.18, 1.29, -2.38], "O245": [-1.74, 1.83, 1.62], "Al283": [-0.4, 0.66, -2.91], "O221": [-1.45, -2.66, -0.09], "O169": [-1.52, 1.91, -2.25], "O250": [2.73, 1.93, 0.05], "Al223": [-2.52, 0.36, 2.2], "O185": [3.2, 4.97, -2.56]}, "PBEsol's initial-state changes of the near atoms' lines, with no hole, eV": {"Al257 2p": -0.35, "Al202 2p": -0.03, "Al173 2p": 0.02, "O243 1s": 0.16, "O198 1s": 0.01, "Al224 2p": -0.04, "O235 1s": -0.19, "O172 1s": 0.22, "O201 1s": 0.25, "O219 1s": 0.15, "O191 1s": -0.06, "O245 1s": -0.04, "Al283 2p": 0.07, "O221 1s": 0.18, "O169 1s": -0.01, "O250 1s": -0.1, "Al223 2p": 0.12}}], "agreement_of_the_functionals_on_the_changes": {"margin": 0.1, "all methods": {"on_each_atom's_sign": {"agree": 9, "disagree": 0, "too_close_to_tell": 3}, "on_each_pair's_order": {"agree": 58, "disagree": 0, "too_close_to_tell": 8}}, "r²SCAN against HSE06": {"on_each_atom's_sign": {"agree": 9, "disagree": 0, "too_close_to_tell": 3}, "on_each_pair's_order": {"agree": 58, "disagree": 0, "too_close_to_tell": 8}, "mean_difference": -0.0125, "mean_absolute_difference_as_percent_of_the_mean_size": 2.8, "mean_absolute_difference_in_changes_between_atoms_as_percent_of_their_mean_size": 2.6}, "PBEsol against HSE06": {"on_each_atom's_sign": {"agree": 9, "disagree": 0, "too_close_to_tell": 3}, "on_each_pair's_order": {"agree": 58, "disagree": 0, "too_close_to_tell": 8}, "mean_difference": -0.025, "mean_absolute_difference_as_percent_of_the_mean_size": 7.4, "mean_absolute_difference_in_changes_between_atoms_as_percent_of_their_mean_size": 7.5}}, "median minutes for one hole on 32 CPUs, with each functional starting from the last one's orbitals": {"PBEsol": 4.8, "r²SCAN": 5.6, "HSE06": 41.5}, "run_times": ["single points of the ground state in VASP, in PBEsol, then r²SCAN, then HSE06, 4 runs (284 to 285 atoms): 2,915 to 9,668 s each on 32 vCPUs (AMD EPYC).", "single points with a core hole in VASP, in PBEsol, then r²SCAN, then HSE06, 23 runs (284 to 285 atoms): 2,008 to 20,908 s each on 32 vCPUs (AMD EPYC, Intel Xeon)."]}